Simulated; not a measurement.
{"formula": "Ba6Au3O", "space_group": "Cmc2_1", "property": "electric field gradients and quadrupole couplings", "method": {"name": "r²SCAN", "program": "dft", "known_error": "These runs use's own PAW data, which differ from the ground state's."}, "notes": ["The gradients are for atoms at rest. Vzz is the tensor's principal value of largest size. A coupling is the size of eQVzz/h, for the isotope's tabulated quadrupole moment Q (Stone, IAEA, INDC(NDS)-0833, 2021). A site's number counts its element's sites in the structure's order.", "Spin–orbit coupling is left out, which can move the gradients at and beside Au. In our tests it moved some heavy elements' by next to nothing, and Bi's in Bi₂Se₃ by over half."], "caution": "Some of these results are doubtful; see the notes after them.", "values": {"sites": {"Ba1": {"Vzz_1e21_V_per_m2": -13.9, "asymmetry": 0.17, "isotope": "137Ba", "quadrupole_coupling_size_MHz": 79.6, "highest_NQR_line_MHz": 40.0}, "Ba2": {"Vzz_1e21_V_per_m2": -18.0, "asymmetry": 0.13, "isotope": "137Ba", "quadrupole_coupling_size_MHz": 103, "highest_NQR_line_MHz": 51.4}, "Ba3": {"Vzz_1e21_V_per_m2": -13.8, "asymmetry": 0.38, "isotope": "137Ba", "quadrupole_coupling_size_MHz": 78.9, "highest_NQR_line_MHz": 40.4}, "Ba4": {"Vzz_1e21_V_per_m2": 4.83, "asymmetry": 0.63, "isotope": "137Ba", "quadrupole_coupling_size_MHz": 27.5, "highest_NQR_line_MHz": 14.6}, "Au1": {"Vzz_1e21_V_per_m2": 10.2, "asymmetry": 0.97, "isotope": "197Au", "quadrupole_coupling_size_MHz": 135, "highest_NQR_line_MHz": 77.6}, "Au2": {"Vzz_1e21_V_per_m2": 11.6, "asymmetry": 0.87, "Vzz_axis": "at 38° to its shortest bond (to Ba)", "isotope": "197Au", "quadrupole_coupling_size_MHz": 153, "highest_NQR_line_MHz": 85.6}, "O": {"Vzz_1e21_V_per_m2": 0.3, "asymmetry": 0.57, "isotope": "17O", "quadrupole_coupling_size_MHz": 0.187, "highest_NQR_line_MHz": 0.053}}}, "structure": {"cell": {"a": 12.76, "b": 16.092, "c": 7.707}, "sites": [["Ba", "4a", 0, 0.0521, 0], ["Ba", "4a", 0, 0.2161, 0.4264], ["Ba", "8b", 0.1536, 0.2673, 0.952], ["Ba", "8b", 0.1652, 0.4769, 0.4392], ["Au", "4a", 0, 0.3931, 0.7184], ["Au", "8b", 0.1722, 0.1036, 0.6595], ["O", "4a", 0, 0.2005, 0.0988]], "relaxed_in": "r²SCAN", "starting_structure": "a calculated one from the Alexandria database"}, "ground_state": {"method": "r²SCAN", "program": "dft", "energy_above_hull_meV_per_atom": 19, "magnetic_order": "none"}, "notes_on_the_results": {"notes": ["By Löwdin's projections in the DFT code, Au1's d orbitals hold 9.70 electrons, and dxy + dx²−y² − (dxz + dyz)/2 − dz² is +0.01, with z along the axis of Vzz; Au2's d orbitals hold 9.72 electrons, and dxy + dx²−y² − (dxz + dyz)/2 − dz² is +0.01, with z along the axis of Vzz. These counts move charge from anions to cations, so they compare only between sites with like neighbours, and to about 0.03 electron. A positive imbalance makes Vzz more positive, but uneven p orbitals, which aren't counted, often outweigh it.", "The gradient at Au1 and Au2 is less sure than the known error says. Those of linear gold(I) were 11 to 38% too small, and those of square-planar gold(III) up to 1.9 mm/s off, most of all where the measured one is near zero.", "At Ba1, Ba2, Ba3, Ba4 and O, a coarser mesh of k-points may change the gradient by up to a quarter, or by 0.04 × 10²¹ V/m² where it is small.", "Where the asymmetry is near 1, Vzz's sign and axis say little."]}, "run_times": {"this_property": ["r²SCAN single point with electric field gradients (20 atoms, 250 k-points): 3.3 min on 4 vCPUs (Intel Xeon).", "r²SCAN single point with electric field gradients on a coarser k-mesh as a check (20 atoms, 120 k-points): 92 s on 4 vCPUs (Intel Xeon).", "r²SCAN single point (20 atoms, 120 k-points): 45 s on 16 vCPUs (AMD EPYC).", "Together these used 31 vCPU-minutes."]}}